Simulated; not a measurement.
{"formula": "NbC", "space_group": "Fm-3m", "property": "sound speeds, the Debye temperature, and rough estimates of the thermal conductivity", "method": {"name": "Christoffel's equation for sound, starting from the crystal as relaxed in optB86b-vdW", "program": "VASP 6.6.1", "run_in": "optB86b-vdW", "by_quantity": ["Debye temperature, longitudinal speed of sound, transverse speed of sound: optB86b-vdW, from the elastic constants"], "in_general": "The elastic constants, from strained cells in the ground state's own method, give the speeds and the Debye temperature. Cahill's model gives the conductivity of a glass, and Slack's formula a rough one for the crystal, with no scattering calculated and the anharmonicity guessed from Poisson's ratio. In our test on 51 measured crystals, with r²SCAN's elastic constants, Slack's was typically off by a factor of 2.6, either way. The ground state's own program gives the stresses. Our own scripts fit the elastic constants to them, and apply the published formulas."}, "values": {"longitudinal_sound_speed_of_a_polycrystal_in_km/s": 8.7, "shear_sound_speed_of_a_polycrystal_in_km/s": 5.19, "Debye_mean_of_the_sound_speeds_in_km/s": 5.71, "highest_sound_speed_in_any_direction_in_km/s": 9.42, "lowest_sound_speed_in_any_direction_in_km/s": 4.68, "acoustic_impedance_of_a_polycrystal_in_MRayl": 67.8, "Debye_temperature_from_the_elastic_constants_in_K": 760, "least_lattice_thermal_conductivity_at_300_K_by_Cahill's_model_in_W/(m_K)": 1.51, "lattice_thermal_conductivity_at_300_K_by_Slack's_formula_in_W/(m_K)": null}, "structure": {"cell": {"a": 4.473}, "sites": [["Nb", "4a", 0, 0, 0], ["C", "4b", 0.5, 0.5, 0.5]], "relaxed_in": "optB86b-vdW", "starting_structure": "a measured one from the Crystallography Open Database"}, "notes_on_the_results": {"notes": ["Sound, from the elastic constants by VASP's optB86b-vdW: in a polycrystal 8.70 km/s lengthwise and 5.19 in shear, from a bulk modulus of 310 GPa, a shear modulus of 210 GPa and a density of 7.79 g/cm³. Its acoustic impedance is 67.8 MRayl.", "The three waves' speeds in km/s are 9.42, 4.68 and 4.68 along a. Over all directions they range from 4.68 to 9.42.", "Debye temperature: 760 K, from a mean speed of 5.71 km/s, which is over the single crystal's directions and weights the slowest waves most.", "Cahill's model gives 1.51 W/(m K) at 300 K for the conductivity that its lattice would have as a glass, which is roughly the least that it could have.", "In optB86b-vdW it is a metal, whose electrons carry and scatter heat, so Slack's estimate is left out."]}, "run_times": {"this_calculation": ["The learned potential PET-OMat, finite-difference Hessian to precondition DFT's relaxation, 2 runs (2 atoms): 1 s each on 4 vCPUs (AMD EPYC).", "VASP, optB86b-vdW relaxation in a fixed cell for the elastic constants, 2 runs (2 atoms, 26×26×26 k-mesh, 1 step): 94 to 97 s each on 16 vCPUs (AMD EPYC).", "Together these used 51 vCPU-minutes."]}}